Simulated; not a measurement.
{"series": "on amorphous InGaZnO₄ with 6.9 OH per nm²: first a precursor of Al binds at O–H and loses Me as CH₄; and in this step the grafted group loses Me as CH₄ to another O–H", "what_changes": "the rest of the precursor", "about": "These values are gathered from the members' own records, and the series may have further members that aren't given here. A pair of members is compared in the methods that have both. The methods disagree on it if two put it in opposite orders, each by more than any stated margin, and it's otherwise too close to tell if one is within that margin. Signs are counted likewise. A percentage is null where the mean size is within the margin. Agreement between methods doesn't show that they're right.", "quantities": [{"quantity": "the barrier from the lowest earlier minimum on the surface to the saddle, in eV", "methods_and_checks": ["Plane-wave PAW DFT on slabs in the DFT code, with no zero-point terms. A learned potential proposed the structures, r²SCAN+rVV10 converged them, and any other method is a single point on those. This sort of step missed our check against measurements. Against 4 measured apparent activation energies, of silanes with silica's OH and of water with Al–CH₃, with zero-point terms added, r²SCAN+rVV10 was off by 0.27 eV on average (31% of their mean size), and too low in 2. On the same structures the error was 0.26 eV (30%) in HSE06-D3(BJ), 0.28 eV (33%) in rev-vdW-DF2, 0.48 eV (56%) in RPBE. Of 5 differences over 0.3 eV between those cases, r²SCAN+rVV10 had the right sign in 3, and was off by 0.45 eV (55%) on average. One reference was measured in supercritical CO₂, and one is our slope through two measured rates. No barrier of a metal precursor, or on a nitride, was checked. As a rough test of energies, one molecule's ligand exchanges in r²SCAN+rVV10 released this share of a whole cycle's measured heat, which includes the film's condensation: 72% for Al₂O₃. RPBE has no dispersion term, so can put a state that dispersion binds, as it does a large adsorbed molecule, far too high. The methods' agreement is therefore also counted without it."], "members": [{"member": "AlMe₂(OiPr) monomer", "note": "Its own record lists a doubt. It lies at whichever site of one amorphous patch its own search chose, so a difference from another member can be that of their sites.", "r²SCAN+rVV10": 2.15, "HSE06-D3(BJ)": 2.06, "rev-vdW-DF2": 2.05, "RPBE": 1.99}, {"member": "AlMe₂Cl monomer", "note": "It lies at whichever site of one amorphous patch its own search chose, so a difference from another member can be that of their sites.", "r²SCAN+rVV10": 1.3, "HSE06-D3(BJ)": 1.33, "rev-vdW-DF2": 1.25, "RPBE": 1.09, "ωB97M-V": 1.45}, {"member": "AlMe₃ monomer", "note": "It lies at whichever site of one amorphous patch its own search chose, so a difference from another member can be that of their sites.", "r²SCAN+rVV10": 0.89, "HSE06-D3(BJ)": 1.06, "rev-vdW-DF2": 0.86, "RPBE": 1.35, "ωB97M-V": 1.12}], "agreement": {"margin": 0.03, "all methods but RPBE": {"on_each_member's_sign": {"agree": 3, "disagree": 0}, "on_each_pair's_order": {"agree": 3, "disagree": 0}}, "all methods": {"on_each_member's_sign": {"agree": 3, "disagree": 0}, "on_each_pair's_order": {"agree": 2, "disagree": 1}}, "HSE06-D3(BJ) against r²SCAN+rVV10": {"on_each_member's_sign": {"agree": 3, "disagree": 0}, "on_each_pair's_order": {"agree": 3, "disagree": 0}, "mean_difference": 0.0367, "mean_absolute_difference_as_percent_of_the_mean_size": 6.7, "mean_absolute_difference_in_changes_between_members_as_percent_of_their_mean_size": 20.6}, "rev-vdW-DF2 against r²SCAN+rVV10": {"on_each_member's_sign": {"agree": 3, "disagree": 0}, "on_each_pair's_order": {"agree": 3, "disagree": 0}, "mean_difference": -0.06, "mean_absolute_difference_as_percent_of_the_mean_size": 4.1, "mean_absolute_difference_in_changes_between_members_as_percent_of_their_mean_size": 5.6}, "ωB97M-V against r²SCAN+rVV10": {"on_each_member's_sign": {"agree": 2, "disagree": 0}, "on_each_pair's_order": {"agree": 1, "disagree": 0}, "mean_difference": 0.19, "mean_absolute_difference_as_percent_of_the_mean_size": 17.4, "mean_absolute_difference_in_changes_between_members_as_percent_of_their_mean_size": 19.5}, "RPBE against r²SCAN+rVV10": {"on_each_member's_sign": {"agree": 3, "disagree": 0}, "on_each_pair's_order": {"agree": 2, "disagree": 1}, "mean_difference": 0.03, "mean_absolute_difference_as_percent_of_the_mean_size": 19.1, "mean_absolute_difference_in_changes_between_members_as_percent_of_their_mean_size": 53.2}}}, {"quantity": "the largest rise on the whole way from the reactants to the products, any desorption included, in eV", "methods_and_checks": ["Plane-wave PAW DFT on slabs in the DFT code, with no zero-point terms. A learned potential proposed the structures, r²SCAN+rVV10 converged them, and any other method is a single point on those. This sort of step missed our check against measurements. Against 4 measured apparent activation energies, of silanes with silica's OH and of water with Al–CH₃, with zero-point terms added, r²SCAN+rVV10 was off by 0.27 eV on average (31% of their mean size), and too low in 2. On the same structures the error was 0.26 eV (30%) in HSE06-D3(BJ), 0.28 eV (33%) in rev-vdW-DF2, 0.48 eV (56%) in RPBE. Of 5 differences over 0.3 eV between those cases, r²SCAN+rVV10 had the right sign in 3, and was off by 0.45 eV (55%) on average. One reference was measured in supercritical CO₂, and one is our slope through two measured rates. No barrier of a metal precursor, or on a nitride, was checked. As a rough test of energies, one molecule's ligand exchanges in r²SCAN+rVV10 released this share of a whole cycle's measured heat, which includes the film's condensation: 72% for Al₂O₃. RPBE has no dispersion term, so can put a state that dispersion binds, as it does a large adsorbed molecule, far too high. The methods' agreement is therefore also counted without it."], "members": [{"member": "AlMe₂(OiPr) monomer", "note": "Its own record lists a doubt. It lies at whichever site of one amorphous patch its own search chose, so a difference from another member can be that of their sites.", "r²SCAN+rVV10": 2.15, "HSE06-D3(BJ)": 2.06, "rev-vdW-DF2": 2.05, "RPBE": 1.99}, {"member": "AlMe₂Cl monomer", "note": "It lies at whichever site of one amorphous patch its own search chose, so a difference from another member can be that of their sites.", "r²SCAN+rVV10": 1.3, "HSE06-D3(BJ)": 1.33, "rev-vdW-DF2": 1.25, "RPBE": 1.09, "ωB97M-V": 1.45}, {"member": "AlMe₃ monomer", "note": "It lies at whichever site of one amorphous patch its own search chose, so a difference from another member can be that of their sites.", "r²SCAN+rVV10": 0.89, "HSE06-D3(BJ)": 1.06, "rev-vdW-DF2": 0.86, "RPBE": 1.35, "ωB97M-V": 1.12}], "agreement": {"margin": 0.03, "all methods but RPBE": {"on_each_member's_sign": {"agree": 3, "disagree": 0}, "on_each_pair's_order": {"agree": 3, "disagree": 0}}, "all methods": {"on_each_member's_sign": {"agree": 3, "disagree": 0}, "on_each_pair's_order": {"agree": 2, "disagree": 1}}, "HSE06-D3(BJ) against r²SCAN+rVV10": {"on_each_member's_sign": {"agree": 3, "disagree": 0}, "on_each_pair's_order": {"agree": 3, "disagree": 0}, "mean_difference": 0.0367, "mean_absolute_difference_as_percent_of_the_mean_size": 6.7, "mean_absolute_difference_in_changes_between_members_as_percent_of_their_mean_size": 20.6}, "rev-vdW-DF2 against r²SCAN+rVV10": {"on_each_member's_sign": {"agree": 3, "disagree": 0}, "on_each_pair's_order": {"agree": 3, "disagree": 0}, "mean_difference": -0.06, "mean_absolute_difference_as_percent_of_the_mean_size": 4.1, "mean_absolute_difference_in_changes_between_members_as_percent_of_their_mean_size": 5.6}, "ωB97M-V against r²SCAN+rVV10": {"on_each_member's_sign": {"agree": 2, "disagree": 0}, "on_each_pair's_order": {"agree": 1, "disagree": 0}, "mean_difference": 0.19, "mean_absolute_difference_as_percent_of_the_mean_size": 17.4, "mean_absolute_difference_in_changes_between_members_as_percent_of_their_mean_size": 19.5}, "RPBE against r²SCAN+rVV10": {"on_each_member's_sign": {"agree": 3, "disagree": 0}, "on_each_pair's_order": {"agree": 2, "disagree": 1}, "mean_difference": 0.03, "mean_absolute_difference_as_percent_of_the_mean_size": 19.1, "mean_absolute_difference_in_changes_between_members_as_percent_of_their_mean_size": 53.2}}}, {"quantity": "the reaction energy, in eV", "methods_and_checks": ["Plane-wave PAW DFT on slabs in the DFT code, with no zero-point terms. A learned potential proposed the structures, r²SCAN+rVV10 converged them, and any other method is a single point on those. This sort of step missed our check against measurements. Against 4 measured apparent activation energies, of silanes with silica's OH and of water with Al–CH₃, with zero-point terms added, r²SCAN+rVV10 was off by 0.27 eV on average (31% of their mean size), and too low in 2. On the same structures the error was 0.26 eV (30%) in HSE06-D3(BJ), 0.28 eV (33%) in rev-vdW-DF2, 0.48 eV (56%) in RPBE. Of 5 differences over 0.3 eV between those cases, r²SCAN+rVV10 had the right sign in 3, and was off by 0.45 eV (55%) on average. One reference was measured in supercritical CO₂, and one is our slope through two measured rates. No barrier of a metal precursor, or on a nitride, was checked. As a rough test of energies, one molecule's ligand exchanges in r²SCAN+rVV10 released this share of a whole cycle's measured heat, which includes the film's condensation: 72% for Al₂O₃. RPBE has no dispersion term, so can put a state that dispersion binds, as it does a large adsorbed molecule, far too high. The methods' agreement is therefore also counted without it."], "members": [{"member": "AlMe₂(OiPr) monomer", "note": "Its own record lists a doubt. It lies at whichever site of one amorphous patch its own search chose, so a difference from another member can be that of their sites.", "r²SCAN+rVV10": 0.75, "HSE06-D3(BJ)": 0.57, "rev-vdW-DF2": 0.49, "RPBE": -0.26}, {"member": "AlMe₂Cl monomer", "note": "It lies at whichever site of one amorphous patch its own search chose, so a difference from another member can be that of their sites.", "r²SCAN+rVV10": 0.06, "HSE06-D3(BJ)": 0.06, "rev-vdW-DF2": -0.03, "RPBE": -0.39, "ωB97M-V": 0.11}, {"member": "AlMe₃ monomer", "note": "It lies at whichever site of one amorphous patch its own search chose, so a difference from another member can be that of their sites.", "r²SCAN+rVV10": -0.57, "HSE06-D3(BJ)": -0.45, "rev-vdW-DF2": -0.61, "RPBE": -0.65, "ωB97M-V": -0.46}], "agreement": {"margin": 0.03, "all methods but RPBE": {"on_each_member's_sign": {"agree": 2, "disagree": 0, "too_close_to_tell": 1}, "on_each_pair's_order": {"agree": 3, "disagree": 0}}, "all methods": {"on_each_member's_sign": {"agree": 1, "disagree": 2}, "on_each_pair's_order": {"agree": 3, "disagree": 0}}, "HSE06-D3(BJ) against r²SCAN+rVV10": {"on_each_member's_sign": {"agree": 3, "disagree": 0}, "on_each_pair's_order": {"agree": 3, "disagree": 0}, "mean_difference": -0.02, "mean_absolute_difference_as_percent_of_the_mean_size": 21.7, "mean_absolute_difference_in_changes_between_members_as_percent_of_their_mean_size": 22.7}, "rev-vdW-DF2 against r²SCAN+rVV10": {"on_each_member's_sign": {"agree": 2, "disagree": 0, "too_close_to_tell": 1}, "on_each_pair's_order": {"agree": 3, "disagree": 0}, "mean_difference": -0.13, "mean_absolute_difference_as_percent_of_the_mean_size": 28.3, "mean_absolute_difference_in_changes_between_members_as_percent_of_their_mean_size": 16.7}, "ωB97M-V against r²SCAN+rVV10": {"on_each_member's_sign": {"agree": 2, "disagree": 0}, "on_each_pair's_order": {"agree": 1, "disagree": 0}, "mean_difference": 0.08, "mean_absolute_difference_as_percent_of_the_mean_size": 25.4, "mean_absolute_difference_in_changes_between_members_as_percent_of_their_mean_size": 9.5}, "RPBE against r²SCAN+rVV10": {"on_each_member's_sign": {"agree": 1, "disagree": 2}, "on_each_pair's_order": {"agree": 3, "disagree": 0}, "mean_difference": -0.513, "mean_absolute_difference_as_percent_of_the_mean_size": 111.6, "mean_absolute_difference_in_changes_between_members_as_percent_of_their_mean_size": 70.5}}}]}